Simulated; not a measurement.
{"formula": "AgNi2F6", "space_group": "P4_2/mnm", "property": "lattice thermal conductivity", "of": {"temperature_K": 300}, "method": {"name": "harmonic phonons by finite displacements in r²SCAN+U", "program": "Our DFT code for the forces and phonopy 4.13 for the interpolation, with our own scripts for the force constants and sums", "known_error": "In our tests of r²SCAN, 11 of 136 crystals with a measured structure had an imaginary mode, and in 7 crystals whose lowest mode was at 20i to 73i cm⁻¹, VASP's lay within 9 cm⁻¹ of it."}, "notes": ["The remaining notes are on the crystal's structure and ground state.", "r²SCAN+U can choose the wrong magnetic order, or give one to a crystal that really has none."], "caution": "Some of these results are doubtful; see the notes after them.", "structure": {"cell": {"a": 4.727, "c": 9.803}, "sites": [["Ag", "2a", 0, 0, 0], ["Ni", "4e", 0, 0, 0.3311], ["F", "4f", 0.3137, 0.3137, 0], ["F", "8j", 0.2942, 0.2942, 0.3168]], "relaxed_in": "r²SCAN+U (U = 2.4 eV on Ni)", "starting_structure": "a calculated one from the Alexandria database"}, "values": {"conductivity_W_per_m_K": null}, "ground_state": {"method": "r²SCAN+U", "program": "our DFT code", "energy_above_hull_meV_per_atom": 43, "magnetic_order": "antiferromagnetic"}, "notes_on_the_results": {"notes": ["No conductivity was calculated, since the Boltzmann equation needs every phonon to be real.", "There are imaginary modes at 4 of the 6 wavevectors that were calculated. The lowest calculated mode is 52i cm⁻¹ at M. It has 96% of its kinetic energy on F. F moves furthest. So the crystal would distort at 0 K, unless zero-point motion prevents it. Heat can make such a structure stable, which harmonic phonons can't show.", "The remaining notes are on the crystal's structure and ground state.", "The crystal has moments on Ag, which has no U, and in our tests on such compounds the gap in r²SCAN+U was typically a third of HSE06's."]}, "run_times": {"this_property": ["Our DFT code, r²SCAN+U single point, 42 runs (spin-polarised): from 20 s (18 atoms, 288 k-points) to 4.1 min (36 atoms, 144 k-points) on 16 vCPUs (AMD EPYC), summing to 1.7 h.", "Our DFT code, PBEsol+U single point, 5 runs (18 atoms, spin-polarised): from 13 s (32 k-points, light settings) to 35 s (192 k-points) on 4 vCPUs (AMD EPYC), summing to 94 s.", "Our DFT code, PBEsol+U search for the lowest filling of the orbitals, 2 runs (18 atoms, 18 k-points, spin-polarised, light settings): 10 to 33 s each on 4 vCPUs (AMD EPYC).", "Our DFT code, PBEsol+U relaxation (18 atoms, 75 k-points, spin-polarised, 5 steps): 13 s on 16 vCPUs (AMD EPYC).", "Our DFT code, PBEsol+U single point with band energies, 3 runs (18 atoms, 192 k-points, spin-polarised): from 15 s (bands at 33 k-points) to 24 s (bands at 66 k-points) on 16 vCPUs (AMD EPYC), summing to 56 s.", "Our DFT code, PBEsol+U single point with band energies (18 atoms, 192 k-points, bands at 5 k-points, spin-polarised): 31 s on 4 vCPUs (AMD EPYC).", "Our DFT code, PBEsol+U DFPT permittivity and Born charges with their ground state (18 atoms, 100 k-points, further k-points of its own for the field's response, spin-polarised): 82 s on 16 vCPUs (AMD EPYC).", "phonopy, phonon spectrum and thermal properties from given force constants (18 atoms): 3 s on 4 vCPUs (AMD EPYC).", "phonopy, phonon density of states from given force constants (18 atoms): 2 s on 4 vCPUs (AMD EPYC).", "Together these used 28 vCPU-hours."]}}